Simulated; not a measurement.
{"formula": "Ti2VCl6", "space_group": "C2/m", "property": "refractive index and optical absorption", "method": {"name": "r²SCAN+U+rVV10 by independent particles, moved to HSE06's gap, without excitons, local fields, phonons or spin–orbit coupling", "program": "dft", "known_error": "We have no test on magnets, and in our tests on 54 other crystals with direct gaps over 1.2 eV, it missed the refractive index measured below the gap by 3% on average."}, "notes": ["In a magnet one shift for all transitions is crude, and those within an ion's own shell, which colour many such crystals, are missing. Local fields would lower the index and the absorption most for light polarised perpendicular to its layers. In our tests on four layered semiconductors, that index less the one within the layers was 0.2 to 0.6 too high, so a large birefringence may be half the real one, and a small one many times too small or of the wrong sign.", "The onsets share the error of HSE06's gap. In our tests on 44 magnetic insulators of 3d metals, HSE06 missed the measured gap, mostly an edge of absorption, by 0.7 eV on average, and was usually too wide.", "The remaining notes are on the crystal's structure and ground state.", "In our tests on five chlorides and bromides, the gap in r²SCAN with a U was up to 1.5 eV too narrow.", "r²SCAN+U+rVV10 can choose the wrong magnetic order, or give one to a crystal that really has none."], "caution": "The crystal's structure or ground state is in some doubt; see the notes after the results.", "values": {"refractive_index_at_long_wavelengths": 1.9, "electronic_permittivity": 3.63, "refractive_index_at_589_nm": 1.97, "refractive_index_at_589_nm_by_polarisation": {"at 28° from a": 1.85, "at 43° from c": 1.99, "along b": 2.06}, "birefringence_at_long_wavelengths": 0.132, "birefringence_at_589_nm": 0.204, "abbe_number": 11, "onset_of_direct_absorption_at_1_per_μm_eV": 2.78, "onset_above_band_gap_eV": 0.12, "onset_of_direct_absorption_at_10_per_μm_eV": 2.84, "direct_absorption_at_589_nm_per_μm": 0, "efficiency_of_an_ideal_solar_cell_0.5_μm_thick_by_direct_absorption_percent": 5.8}, "structure": {"cell": {"a": 13.153, "b": 3.684, "c": 8.611, "beta": 104.17}, "sites": [["Ti", "4i", 0.3338, 0, 0.6689], ["V", "2a", 0, 0, 0], ["Cl", "4i", 0.0285, 0, 0.2975], ["Cl", "4i", 0.3033, 0, 0.3635], ["Cl", "4i", 0.3679, 0, 0.9745]], "relaxed_in": "r²SCAN+U+rVV10 (U = 1.4 eV on Ti and 1 eV on V)", "starting_structure": "a calculated one from the Alexandria database"}, "ground_state": {"method": "r²SCAN+U+rVV10", "program": "dft", "energy_above_hull_meV_per_atom": 1, "magnetic_order": "antiferromagnetic"}, "notes_on_the_results": {"notes": ["Every transition is moved up by 0.55 eV, which makes the least direct gap 2.78 eV, as in HSE06. The band gap in HSE06 is 2.67 eV, and without phonons nothing is absorbed between the two.", "The transition across r²SCAN+U+rVV10's least direct gap is forbidden or nearly so: its Kane energy 2|p|²/m is under 0.01 eV. No transition at that point up to 3.0 eV higher has a mean Kane energy of 1 eV. But absorption is strong just above that gap, so the transition across the least direct gap doesn't describe the edge.", "Some polarisation reaches 1 per μm at 2.78 eV, and at 3.91 eV all of them do, a spread of 1.13 eV. The first polarisation lies along b and the last at 28° from a, 90° apart. In between, the strongest absorption falls back to 0.33 per μm, at 3.29 eV.", "Up to 10 eV, the mean ε₂, smoothed by 0.1 eV, has peaks of 1.1 at 2.9 eV, 1.0 at 4.7 eV and 5.5 at 8.3 eV.", "Sunlight (AM1.5G) offers 4.3 mA/cm² above the band gap of 2.67 eV, of which a film 500 nm thick on a mirror, with no reflection at its front, absorbs 2.7 by direct transitions. With only the radiative loss of a perfect absorber with that gap, a film's efficiency would be 5.8%.", "The remaining notes are on the crystal's structure and ground state.", "The crystal's relaxation moved far from the starting structure."]}, "run_times": {"this_property": ["HSE06 single point with band energies (18 atoms, 24 k-points, bands at 6 k-points, spin-polarised): 66 s on 16 vCPUs (Intel Xeon).", "r²SCAN+U+rVV10 single point with independent-particle optics (18 atoms, 120 k-points, 185 bands, k·p interpolation between the k-points, spin-polarised): 89 s on 16 vCPUs (Intel Xeon).", "r²SCAN+U+rVV10 single point with independent-particle optics (18 atoms, 120 k-points, 1 k-point for the optics, 61 empty bands, spin-polarised): 60 s on 16 vCPUs (Intel Xeon).", "Together these used 57 vCPU-minutes."]}}